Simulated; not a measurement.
{"formula": "BaPtGaAl2", "space_group": "I4mm", "property": "Bader charges", "method": {"name": "r²SCAN, with Bader's analysis of the density", "program": "our DFT code", "known_error": "In our tests on over 100 crystals, our DFT code's and VASP's mean charges of an element differed by 0.01 e in the median, and by about 0.3 e at most, in perchlorates, where our DFT code's match a calculation with all the electrons."}, "notes": ["A Bader charge is not an oxidation state: in a salt it's usually smaller, and in an alloy it also counts how the atoms share the space.", "Our own script averages the atoms' charges, and gives any maximum of the density on a bond between two like atoms of a non-metal or metalloid to those atoms.", "Electrons between the atoms, as in an electride, count as an atom's unless the density has a maximum there.", "The values leave out spin–orbit coupling."], "values": {"mean_charges_e": {"Ba": 1.22, "Pt": -2.7, "Ga": -1.18, "Al": 1.33}, "mean_basin_volumes_Å3": {"Ba": 24.8, "Pt": 34.7, "Ga": 26.1, "Al": 11.6}}, "structure": {"cell": {"a": 4.41, "c": 11.188}, "sites": [["Ba", "2a", 0, 0, 0], ["Pt", "2a", 0, 0, 0.3631], ["Ga", "2a", 0, 0, 0.6069], ["Al", "4b", 0, 0.5, 0.2499]], "relaxed_in": "r²SCAN", "starting_structure": "a calculated one from the Open Quantum Materials Database"}, "ground_state": {"method": "r²SCAN", "program": "our DFT code", "energy_above_hull_meV_per_atom": 73, "magnetic_order": "none"}, "run_times": {"this_property": ["Our DFT code, r²SCAN single point with Bader charges (5 atoms, 864 k-points): 24 s on 4 vCPUs (AMD EPYC)."]}}